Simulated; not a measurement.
{"molecule": "LuCl", "what": "How lutetium monochloride ionises, takes up an electron and breaks into ions, in the gas", "formula": "ClLu", "about": "Each species is calculated as one molecule in vacuum, in its lowest form found. Molecules are chosen to fill series, and some have never been made.", "series": ["The ions of MCl, in the gas", "The ions of LuX, in the gas", "The ions of LuClₙ, in the gas", "Ions by the loss of Cl from MCl, in the gas", "Ions by the loss of X from LuX, in the gas", "Ions by the loss of Cl from LuClₙ, in the gas"], "method": {"program": "PySCF 2.15.1, with density fitting. Our own code converges most of its orbitals, by direct minimisation, moves the atoms, and does some of its sums in a faster order.", "structures": "Relaxed in ωB97X-D3(BJ) and def2-TZVP (def2-SVP on C and H past 12 atoms), with core potentials beyond Kr, and with diffuse s and p functions for an anion. Differences of its forces gave the harmonic vibrations. Hirshfeld's charges and spins rest on spherical, spin-restricted Hartree–Fock atoms in their ground configurations, with fractional fillings.", "search": "A neutral's shapes, conformers and spins were searched with the learned potential OrbMol-v2, and then with DFT. Each ion was relaxed in its likely spins, first in def2-SVP, from the neutral's structure, from forms that the potential proposed and, with up to 8 atoms, from stretched and bent ones. It's the lowest form that any start reached, even if its bonds changed. Other isomers weren't searched for, and may lie lower.", "energies": "Differences of single points on those structures, with all electrons and scalar relativity (X2C), in x2c-TZVPPall with diffuse s, p and d functions (on H, x2c-TZVPall with a diffuse s). Each electronic state is the lowest found in ωB97X-D3(BJ), and the other methods start from it. Open shells are unrestricted, and so is a singlet where that was found to lower it. The main method is ωB97M-V, whose VV10 term is added after convergence, and B2GP-PLYP is a double hybrid. Each species has the spin that is lowest in ωB97M-V, unless all three other functionals put another lower. PBE0, and r²SCAN more so, tend to spread a hole or an extra electron too widely, which makes such ions too stable. An anion counts only if it holds its electron, in ωB97M-V and at its own structure, since the energy of one that doesn't depends on the basis.", "CCSD(T)": "On BHandHLYP's determinant of the same state, in x2c-QZVPPall with diffuse s to f functions (on H, x2c-TZVPPall with diffuse s and p). The empty orbitals are cut to the natural ones with fillings over about 10⁻⁴, and MP2 adds the rest. The valence is correlated, with the outer core of groups 1 to 12 and the filled d shell of groups 13 and 14. It isn't extrapolated to a complete basis.", "shared_terms": "Every method's value includes the same spin–orbit shift, from two-component X2C with Boettger's screening, in a split-valence basis, with 30% exact and 70% non-collinear Slater exchange, whose spin part is scaled where a transition metal's spin would otherwise change. In tests that scaling itself lowered a state by up to 0.14 eV (2% of an ionisation energy), and which states had it isn't recorded. The shift can also miss much of a degenerate level's lowering, which matters most in small radicals of heavy metals. Adiabatic values and thresholds are for 0 K, with the same unscaled zero-point energies. Vertical ones have none. An affinity is positive where the anion lies below the neutral."}, "checks_against_measurements": ["On 24 measured vertical ionisation energies of transition metals' compounds (d⁰ and d¹⁰ halides and oxides, metallocenes and two carbonyls), ωB97M-V is off by a mean of 0.22 eV (2.3%), which passes the limit of 5% that was set beforehand, as do its trends. It had no case like this one, so this counts as unchecked.", "On 23 measured adiabatic ionisation energies of transition metals' compounds (small oxides, carbonyls, Cp compounds and three monofluorides), ωB97M-V is off by a mean of 0.22 eV (2.9%), which passes the limit of 5% that was set beforehand, as do its trends. It had no case like this one, so this counts as unchecked.", "On 36 measured adiabatic electron affinities of transition metals' compounds (mostly oxides and carbonyls, with only two halides), ωB97M-V is off by a mean of 0.20 eV (9.8%), which passes the limit of 12% that was set beforehand, as do its trends. It had no case like this one, so this counts as unchecked.", "On 14 measured vertical detachment energies (two thirds of them of metal halides' closed-shell anions), ωB97M-V is off by a mean of 0.13 eV (2.7%), but that is too few to judge. It gave no value for 1 more. Its mean signed error is -2.0%, and its largest is 0.22 eV. Its differences between related molecules are 17% off, and 5 of the 5 that are clearly not zero have the right sign. The other methods' mean errors are PBE0-D3(BJ) 11.1% on 14, r²SCAN-D4 15.0% on 14, B2GP-PLYP-D3(BJ) 5.4% on 14, CCSD(T) 1.2% on 14.", "On 16 measured thresholds of dissociative ionisation (of halomethanes, three hydrides and three carbonyls), ωB97M-V is off by a mean of 0.25 eV (2.1%), which passes the limit of 3% that was set beforehand, as do its trends. It had no case like this one, so this counts as unchecked.", "Vertical affinities and the other thresholds have no check of their own."], "check_of_the_search": "120 of these molecules, of up to 25 atoms, were drawn at random and calculated again from other starts, with twice the search. Of 63 main-group ones, 59 kept their ionisation energies and adiabatic affinity within 0.05 eV (about 0.5% of an ionisation energy), and in 1 a value changed by over 0.2 eV or only one search found the ion. Of 57 with a transition metal, 54 kept their ionisation energies and adiabatic affinity within 0.05 eV (about 0.5% of an ionisation energy), and in none a value changed by over 0.2 eV or only one search found the ion.", "check_in_a_second_code": "Psi4 1.11 repeated ωB97M-V's single points for 56 small molecules drawn at random, from its own first guess and with no search for the electronic state. Of 99 adiabatic ionisation energies and affinities, 88 agree within 0.02 eV (about 0.2% of an ionisation energy, or 1% of an affinity), and 9 differ by over 0.1 eV. In 8 of those Psi4's total energies are the higher, as they would be if it stopped in a higher state. The median difference is 0.3 meV. ", "doubts": ["One determinant may give only part of the spin–orbit lowering of the free Lu, so thresholds that produce it may be too high.", "Some of these results are doubtful; see the notes after them."], "ionisation": {"vertical_ionisation_energy": {"eV": {"ωB97M-V": 7.28, "PBE0-D3(BJ)": 7.03, "r²SCAN-D4": 6.89, "B2GP-PLYP-D3(BJ)": 7.07, "CCSD(T)": 7.14}, "agreement": "They agree on its sign, and span 0.39 eV (5% of ωB97M-V's).", "of_which_eV": {"spin–orbit": 0.0}}, "adiabatic_ionisation_energy": {"eV": {"ωB97M-V": 7.23, "PBE0-D3(BJ)": 6.96, "r²SCAN-D4": 6.81, "B2GP-PLYP-D3(BJ)": 7.03, "CCSD(T)": 7.12}, "agreement": "They agree on its sign, and span 0.42 eV (6% of ωB97M-V's).", "of_which_eV": {"zero-point": 0.0, "spin–orbit": 0.0}}, "the_ion's_relaxation_from_the_neutral's_structure_in_ωB97M-V_eV": -0.05, "the_orbital_that_is_emptied_in_ωB97M-V": {"percent_on": {"Lu 6s": 85, "Lu 5d": 4, "beyond the free atoms' filled and partly filled shells": 6}, "rms_radius_Å": 2.0, "without_that_electron_it_is_a": "doublet"}}, "attachment": {"vertical_electron_affinity": {"eV": {"ωB97M-V": 0.16, "PBE0-D3(BJ)": 0.42, "r²SCAN-D4": 0.55, "B2GP-PLYP-D3(BJ)": 0.2, "CCSD(T)": 0.35}, "agreement": "They agree on its sign, and span 0.39 eV (244% of ωB97M-V's).", "of_which_eV": {"spin–orbit": 0.15}}, "adiabatic_electron_affinity": {"eV": {"ωB97M-V": 0.18, "PBE0-D3(BJ)": 0.44, "r²SCAN-D4": 0.56, "B2GP-PLYP-D3(BJ)": 0.23, "CCSD(T)": 0.38}, "agreement": "They agree on its sign, and span 0.38 eV (211% of ωB97M-V's).", "of_which_eV": {"zero-point": 0.0, "spin–orbit": 0.14}}, "anion's_vertical_detachment_energy": {"eV": {"ωB97M-V": 0.19, "PBE0-D3(BJ)": 0.46, "r²SCAN-D4": 0.59, "B2GP-PLYP-D3(BJ)": 0.23, "CCSD(T)": 0.38}, "agreement": "They agree on its sign, and span 0.40 eV (211% of ωB97M-V's).", "of_which_eV": {"spin–orbit": 0.14}}, "the_ion's_relaxation_from_the_neutral's_structure_in_ωB97M-V_eV": -0.03, "the_extra_electron's_orbital_in_the_relaxed_anion_in_ωB97M-V": {"percent_on": {"Lu 5d": 19, "beyond the free atoms' filled and partly filled shells": 81}, "rms_radius_Å": 3.9, "without_that_electron_it_is_a": "singlet"}}, "breaking": {"a_threshold_is": "The least energy that an electron has to bring, for two parts at rest in their lowest forms. An ion can appear later than that, since no barrier or rate of breaking is calculated, and attachment happens only at the molecule's resonances, which aren't calculated either. A negative threshold means that the step gives out energy. To break a bond into neutrals or an ion pair, an electron usually has to excite the molecule first, which can take several eV more than the energy given. Only the breaks that are listed were calculated, and another, such as one within a ligand or the loss of H2 or HX, may need less.", "breaks": [{"parts": [{"species": "Lu", "name": "lutetium atom", "spins": {"Lu": "doublet", "Lu⁺": "singlet"}, "in_ωB97M-V_eV": {"adiabatic ionisation energy": 5.27}, "notes": ["The lowest form found of Lu⁻ doesn't hold its electron in ωB97M-V."]}, {"species": "Cl", "name": "chlorine atom", "spins": {"Cl": "doublet", "Cl⁺": "triplet", "Cl⁻": "singlet"}, "in_ωB97M-V_eV": {"adiabatic ionisation energy": 12.99, "adiabatic electron affinity": 3.59}}], "thresholds": [{"bond dissociation energy at 0 K": "LuCl → Lu + Cl", "eV": {"ωB97M-V": 5.64, "PBE0-D3(BJ)": 5.53, "r²SCAN-D4": 5.49, "B2GP-PLYP-D3(BJ)": 5.72, "CCSD(T)": 5.65}, "agreement": "They agree on its sign, and span 0.23 eV (4% of ωB97M-V's).", "of_which_eV": {"zero-point": -0.02, "spin–orbit": -0.16}}, {"dissociative ionisation": "e⁻ + LuCl → Lu⁺ + Cl + 2 e⁻", "eV": {"ωB97M-V": 10.91, "PBE0-D3(BJ)": 11.07, "r²SCAN-D4": 11.37, "B2GP-PLYP-D3(BJ)": 10.87, "CCSD(T)": 10.86}, "agreement": "They agree on its sign, and span 0.51 eV (5% of ωB97M-V's).", "of_which_eV": {"zero-point": -0.02, "spin–orbit": -0.01}, "dissociation_energy_of_LuCl⁺_into_these_in_ωB97M-V_eV": 3.68}, {"dissociative ionisation": "e⁻ + LuCl → Lu + Cl⁺ + 2 e⁻", "eV": {"ωB97M-V": 18.63, "PBE0-D3(BJ)": 18.5, "r²SCAN-D4": 18.51, "B2GP-PLYP-D3(BJ)": 18.61, "CCSD(T)": 18.55}, "agreement": "They agree on its sign, and span 0.13 eV (1% of ωB97M-V's).", "of_which_eV": {"zero-point": -0.02, "spin–orbit": -0.14}, "dissociation_energy_of_LuCl⁺_into_these_in_ωB97M-V_eV": 11.4}, {"dissociative attachment": "e⁻ + LuCl → Lu + Cl⁻", "eV": {"ωB97M-V": 2.06, "PBE0-D3(BJ)": 2.01, "r²SCAN-D4": 1.91, "B2GP-PLYP-D3(BJ)": 2.21, "CCSD(T)": 2.13}, "agreement": "They agree on its sign, and span 0.30 eV (15% of ωB97M-V's).", "of_which_eV": {"zero-point": -0.02, "spin–orbit": -0.12}, "dissociation_energy_of_LuCl⁻_into_these_in_ωB97M-V_eV": 2.24}, {"ion pair": "e⁻ + LuCl → Lu⁺ + Cl⁻ + e⁻", "eV": {"ωB97M-V": 7.33, "PBE0-D3(BJ)": 7.55, "r²SCAN-D4": 7.8, "B2GP-PLYP-D3(BJ)": 7.36, "CCSD(T)": 7.34}, "agreement": "They agree on its sign, and span 0.47 eV (6% of ωB97M-V's).", "of_which_eV": {"zero-point": -0.02, "spin–orbit": 0.03}}]}], "notes": ["In ωB97M-V the lowest dissociative ionisation here is e⁻ + LuCl → Lu⁺ + Cl + 2 e⁻, at 10.91 eV. It's the lowest in the other methods too."]}, "structures": [{"species": "LuCl", "spin": "singlet", "spins_relaxed": ["singlet", "triplet"], "starts_relaxed": {"by the learned potential": 18, "by DFT": 6}, "in_ωB97X-D3(BJ)": {"parts": [{"part": "Lu", "count": 1, "Hirshfeld_charge_e": 0.3}, {"part": "Cl", "count": 1, "distances_Å": {"Lu–Cl": 2.37}, "Hirshfeld_charge_e": -0.3}], "zero_point_energy_eV": 0.022, "harmonic_wavenumbers_cm⁻¹": "354", "atoms_Å": "Lu 0.000 0.000 0.000; Cl 0.324 0.819 2.200"}}, {"species": "LuCl⁺", "spin": "doublet", "⟨S²⟩_in_ωB97M-V": 0.75, "starts_relaxed": {"by DFT": 4}, "in_ωB97X-D3(BJ)": {"parts": [{"part": "Lu", "count": 1, "Hirshfeld_charge_e": 1.14, "Hirshfeld_spin": 0.97}, {"part": "Cl", "count": 1, "distances_Å": {"Lu–Cl": 2.274}, "Hirshfeld_charge_e": -0.14, "Hirshfeld_spin": 0.03}], "zero_point_energy_eV": 0.026, "harmonic_wavenumbers_cm⁻¹": "427", "atoms_Å": "Lu 0.000 0.000 0.000; Cl 0.270 0.819 2.104"}}, {"species": "LuCl⁻", "spin": "doublet", "⟨S²⟩_in_ωB97M-V": 0.76, "spins_relaxed": ["doublet", "quartet"], "starts_relaxed": {"by DFT": 5}, "in_ωB97X-D3(BJ)": {"parts": [{"part": "Lu", "count": 1, "Hirshfeld_charge_e": -0.61, "Hirshfeld_spin": 0.99}, {"part": "Cl", "count": 1, "distances_Å": {"Lu–Cl": 2.432}, "Hirshfeld_charge_e": -0.39, "Hirshfeld_spin": 0.01}], "zero_point_energy_eV": 0.019, "harmonic_wavenumbers_cm⁻¹": "302", "atoms_Å": "Lu 0.000 0.000 0.000; Cl 0.303 0.878 2.248"}}], "notes_on_the_results": {"doubts": ["The spin–orbit shift, which is only rough for a transition metal's ions, is 0.16 eV for LuCl → Lu + Cl (and over 0.1 eV for the adiabatic electron affinity, the anion's vertical detachment energy, the vertical electron affinity and 2 more thresholds).", "LuCl⁻ holds its electron so weakly that more diffuse functions might bind it markedly more."]}, "run_times": ["search over shapes, conformers and spins, with the learned potential OrbMol-v2 (2 atoms): 12 s on 4 vCPUs (AMD EPYC).", "ωB97X-D3(BJ) relaxations of a neutral species, with its vibrations, and its single points in four functionals and with spin–orbit coupling, and its ions at that structure, its Hartree–Fock orbitals and its dipole in small fields, in PySCF, 3 runs (1 to 2 atoms): 20 to 353 s each on 4 vCPUs (AMD EPYC).", "CCSD(T) in a quadruple-zeta basis, in PySCF, 8 runs (1 to 2 atoms): 6 to 280 s each on 4 vCPUs (AMD EPYC).", "ωB97X-D3(BJ) relaxations of a cation, with its vibrations, and its single points in four functionals and with spin–orbit coupling, in PySCF, 3 runs (1 to 2 atoms): 14 to 183 s each on 4 vCPUs (AMD EPYC).", "ωB97X-D3(BJ) relaxations of an anion, with its vibrations, and its single points in four functionals and with spin–orbit coupling, in PySCF, 2 runs (1 to 2 atoms): 13 to 567 s each on 4 vCPUs (AMD EPYC).", "ωB97X-D3(BJ) relaxations of an anion, in PySCF (1 atoms): 185 s on 4 vCPUs (AMD EPYC)."]}